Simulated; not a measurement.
{"formula": "CsNaTiSe3", "space_group": "Cmcm", "property": "spin–orbit splittings at the band edges", "method": {"name": "r²SCAN with spin–orbit coupling", "program": "dft", "known_error": "In our tests on 11 semiconductors with no atom heavier than tellurium, r²SCAN's split-off energies were typically 5% under the measured ones (in Carrier and Wei, arXiv:cond-mat/0403409), while its gaps are usually too narrow, and its spin splittings have had only one test against measurement (Sakano et al., arXiv:1205.3005)."}, "notes": ["The bands, and so the gap, were made self-consistent with spin–orbit coupling, with no atom moved.", "The crystal has an inversion, which with time reversal keeps every level twofold, so no band's spins are split.", "Coordinates of k are in the reciprocal axes of the conventional cell.", "The remaining notes are on the crystal's structure and ground state.", "The gap in r²SCAN+rVV10 is typically 20 to 30% too narrow, by our tests."], "structure": {"cell": {"a": 7.494, "b": 13.447, "c": 7.095}, "sites": [["Cs", "4c", 0, 0.2551, 0.25], ["Na", "4c", 0, 0.569, 0.25], ["Ti", "4c", 0, 0.9481, 0.25], ["Se", "4c", 0, 0.7763, 0.25], ["Se", "8e", 0.2245, 0, 0]], "relaxed_in": "r²SCAN+rVV10", "starting_structure": "a calculated one, made by putting other elements into a structure from the Materials Project or the Crystallography Open Database and relaxing it with the learned potential PET-OMat"}, "values": {"r²SCAN_gap_without_the_coupling_eV": 1.21, "r²SCAN_gap_with_the_coupling_eV": 1.21, "valence_top_at": "near k = (0.33, 1, 0)", "conduction_bottom_at": "Γ", "valence_spin_splitting_meV": 0, "valence_spin_splitting_coefficient_α_eV_Å": 0, "conduction_spin_splitting_meV": 0, "conduction_spin_splitting_coefficient_α_eV_Å": 0}, "ground_state": {"method": "r²SCAN+rVV10", "program": "dft", "energy_above_hull_meV_per_atom": 11, "magnetic_order": "none"}, "notes_on_the_results": {"notes": ["Without the coupling, neither edge is a threefold level that lies clear of the other bands, so no split-off energy is given."]}, "run_times": {"this_property": ["r²SCAN single point, 2 runs (12 atoms): 9 s (36 k-points) and 29 s (120 k-points) on 4 vCPUs (Intel Xeon).", "r²SCAN single point with band energies (12 atoms, 36 k-points, bands at 52 k-points): 7 s on 16 vCPUs (AMD EPYC).", "r²SCAN single point with band energies (12 atoms, 36 k-points, bands at 15 k-points): 23 s on 4 vCPUs (Intel Xeon).", "r²SCAN+SOC single point with band energies (12 atoms, 36 k-points, with a search for the band edges over many further k-points): 15 s on 16 vCPUs (Intel Xeon).", "Together these used 9.9 vCPU-minutes."]}}